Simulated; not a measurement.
{"material": "NbRh on c-BN(001)", "family": "contacts to nitride semiconductors", "design": {"semiconductor": "c-BN", "face": "(001)", "contact": "NbRh"}, "name": "NbRh on c-BN(001)", "semiconductor": "c-BN", "semiconductor_face": "(001)", "contact": "NbRh", "contact_structure": "relaxed from COD 2310202", "contact_space_group": "P4/mmm", "spin": "none, so any magnetic order is left out", "terminating_element": null, "segregated_element": null, "method": "Periodic cells of alternating semiconductor and contact, each with two interfaces and its own orientation of the contact, which takes the strain. The learned potential PET-MAD chose each cell's endings and arrangement. Our DFT code then relaxed all but the semiconductor's middle in r²SCAN (PAW, 480 eV). A barrier joins r²SCAN's Fermi level to the bulk's HSE06 band edges through the electrostatic potential in that middle, with spin–orbit coupling in the valence edge. It and the interface energy are means of the cell's two interfaces. The interface energy is against the bulk semiconductor and the strained contact, whose strain energy is the learned potential's, at the chemical potentials given, which are in the middle of any range that is left free, and against the pure element for any added atoms. That with no reservoir has each cell at the potentials that favour it least, of those that the two crystals allow. A relaxation has settled once its forces are under 0.12 eV/Å and the next step promises under 0.03 eV, or once they are under 0.35 eV/Å and two steps have gained under 0.03 eV.", "check_against_measurements": {"summary": "This method failed its comparison with measurements on such contacts. Against published electron barriers of 13 contacts on GaN and AlN, it was 1.16 eV off (root mean square), though studies of n-type and p-type layers differ by more than that among themselves. Within one study, the difference between two contacts was 1.00 eV off, which is worse than the 0.42 eV of predicting none. AlGaN₂, BN, most compounds and interface energies are unchecked. That comparison came before the search was made to favour stoichiometric faces, and a rerun of most of its cases was still worse than predicting none. The calculated gaps of GaN and AlN are 3.15 and 5.61 eV, against a measured 3.43 (Liu et al., MRS Proceedings) and 6.02 (Physical Review B 82, 075208, 2010). So these values are this method's, and aren't known to be a real contact's.", "properties": {}}, "notes": ["every interface is clean and at 0 K; the search lets the outer 3 to 4 Å of each crystal mix, which for a reactive metal can take up most or all of the contact, as that may be only 11 Å thick", "the search is short and can miss the lowest arrangement, and the barriers have no image lowering or band bending", "the k-mesh is shifted to leave out the zone's centre, so states at a band's very edge aren't sampled; a negative barrier means that the Fermi level lies in the band, and its size is rough", "VASP supplied the band edges' small steps from the k-mesh to the true extrema, and the spin–orbit shift", "in choosing the cells, any more or less N than a stoichiometric face has was priced at whichever end of the semiconductor's range of chemical potentials favours it least"], "electron_barrier_eV": 3.18, "hole_barrier_eV": 2.6, "hse06_band_gap_eV": 5.78, "interface_energy_J_per_m2": 3.75, "interface_energy_with_no_reservoir_J_per_m2": 4.3, "values_are": "means over the cells", "cells_without_a_result": 0, "barrier_standard_error_eV": 0.2, "barrier_standard_error_is": "from these cells' scatter", "chemical_potentials_against_the_elements_eV": {"B": -1.32, "N": -1.32, "Nb": -0.45, "Rh": -0.45}, "cells": [{"contact_face": "(001)", "contact_strains_percent": [0.3, 0.3], "area_angstrom2": 32.6, "formula": "B45N46Nb16Rh12", "electron_barrier_eV": 2.98, "hole_barrier_eV": 2.8, "interface_energy_J_per_m2": 3.67, "k_mesh": [6, 6, 1], "largest_force_eV_per_angstrom": 0.232, "relaxation_settled": true, "thickest_mixed_layer_angstrom": 0.0, "contact_atoms": 28, "contact_atoms_over_3.6_angstrom_from_the_semiconductors": 14, "structure_from_the_learned_potential": {"lattice_angstrom": [[2.555, 5.11, 0.0], [-5.11, 2.555, 0.0], [0.137, -0.123, 30.533]], "species": ["Rh", "Rh", "Rh", "Rh", "Nb", "Nb", "Nb", "Nb", "N", "N", "N", "B", "B", "B", "B", "B", "N", "N", "N", "N", "N", "B", "B", "B", "B", "B", "N", "N", "N", "N", "N", "B", "B", "B", "B", "B", "N", "N", "N", "N", "N", "B", "B", "B", "B", "B", "N", "N", "N", "N", "N", "B", "B", "B", "B", "B", "N", "N", "N", "N", "N", "B", "B", "B", "B", "B", "N", "N", "N", "N", "N", "B", "B", "B", "B", "B", "N", "N", "N", "N", "N", "B", "B", "B", "B", "B", "N", "N", "N", "N", "N", "B", "B", "B", "B", "B", "N", "N", "N", "Nb", "Nb", "Nb", "Nb", "Rh", "Rh", "Rh", "Rh", "Nb", "Nb", "Nb", "Nb", "Rh", "Rh", "Rh", "Rh", "Nb", "Nb", "Nb", "Nb"], "cartesian_positions_angstrom": [[-1.914, 5.867, -11.523], [-3.127, 3.393, -11.431], [0.561, 4.563, -11.394], [-0.611, 2.058, -11.382], [-4.967, 2.502, -9.785], [-2.35, 1.346, -9.481], [-1.579, 4.283, -9.372], [1.006, 2.846, -9.208], [1.308, 4.962, -8.136], [-3.769, 2.605, -8.112], [-1.195, 2.64, -8.102], [-5.073, 2.534, -7.229], [0.118, 5.097, -7.237], [-2.702, 5.1, -7.225], [-2.532, 2.596, -7.217], [-0.043, 2.557, -7.126], [-2.54, 1.274, -6.333], [-2.545, 6.356, -6.34], [-2.57, 3.86, -6.306], [0.002, 1.262, -6.298], [-0.014, 3.852, -6.295], [-1.27, 6.377, -5.417], [-1.288, 3.853, -5.395], [-1.276, 1.274, -5.393], [-3.84, 3.827, -5.388], [1.279, 3.839, -5.399], [-3.83, 2.549, -4.514], [-1.288, 2.56, -4.514], [1.269, 2.559, -4.515], [-1.276, 5.115, -4.512], [1.285, 5.107, -4.509], [0.0, 5.112, -3.603], [-2.56, 2.552, -3.604], [-2.555, 5.115, -3.606], [0.006, -0.005, -3.603], [-0.007, 2.558, -3.605], [0.0, 6.387, -2.71], [-2.555, 3.832, -2.71], [-2.555, 6.387, -2.71], [0.0, 1.278, -2.71], [0.0, 3.832, -2.71], [1.278, 3.832, -1.807], [-1.278, 1.278, -1.807], [-1.278, 3.832, -1.807], [-1.278, 6.387, -1.807], [-3.832, 3.832, -1.807], [1.278, 5.11, -0.903], [-1.278, 2.555, -0.903], [-1.278, 5.11, -0.903], [-3.832, 2.555, -0.903], [-3.832, 5.11, -0.903], [-2.555, 5.11, 0.0], [0.0, 0.0, 0.0], [0.0, 2.555, 0.0], [0.0, 5.11, 0.0], [-2.555, 2.555, 0.0], [-2.555, 6.387, 0.903], [0.0, 1.278, 0.903], [0.0, 3.832, 0.903], [0.0, 6.387, 0.903], [-2.555, 3.832, 0.903], [-1.278, 3.832, 1.807], [-1.278, 6.387, 1.807], [-3.832, 3.832, 1.807], [1.278, 3.832, 1.807], [-1.278, 1.278, 1.807], [-1.278, 5.11, 2.71], [-3.832, 2.555, 2.71], [-3.832, 5.11, 2.71], [1.278, 5.11, 2.71], [-1.278, 2.555, 2.71], [0.002, 2.55, 3.6], [0.006, 5.11, 3.6], [-2.552, 2.56, 3.606], [-2.559, 5.113, 3.606], [-0.004, 0.002, 3.602], [0.004, 3.83, 4.502], [-2.556, 1.281, 4.514], [-0.005, 1.272, 4.513], [-2.553, 3.839, 4.521], [-2.565, 6.388, 4.514], [-1.286, 6.395, 5.389], [-3.841, 3.829, 5.399], [-1.275, 1.273, 5.397], [-1.252, 3.84, 5.393], [1.259, 3.825, 5.413], [-1.26, 2.566, 6.294], [-3.85, 2.547, 6.302], [-1.249, 5.12, 6.307], [-3.837, 5.097, 6.332], [1.251, 5.096, 6.336], [-2.554, 2.591, 7.128], [-2.516, 5.089, 7.216], [-0.007, 5.26, 7.222], [-0.016, 2.441, 7.236], [2.533, 5.068, 7.233], [-2.467, 3.753, 8.097], [-2.51, 6.321, 8.115], [-0.147, 1.248, 8.134], [-2.253, 1.556, 9.208], [-0.838, 4.136, 9.384], [-3.764, 4.91, 9.476], [-2.6, 7.527, 9.787], [-0.545, 2.011, 11.391], [-3.052, 3.179, 11.387], [-1.719, 5.695, 11.438], [0.761, 4.484, 11.522], [-3.697, 5.109, 13.316], [-1.155, 3.847, 13.389], [-4.96, 2.573, 13.321], [-2.414, 1.309, 13.362], [0.792, 4.493, 15.26], [-1.78, 5.781, 15.272], [-0.496, 1.919, 15.267], [-3.067, 3.207, 15.273], [-3.717, 5.122, 17.169], [-1.137, 3.841, 17.139], [-4.985, 2.575, 17.214], [-2.402, 1.297, 17.219]]}, "structure_relaxed_in_r2scan": {"lattice_angstrom": [[2.555, 5.11, 0.0], [-5.11, 2.555, 0.0], [0.342, -0.151, 30.449]], "species": ["Rh", "Rh", "Rh", "Rh", "Nb", "Nb", "Nb", "Nb", "N", "N", "N", "B", "B", "B", "B", "B", "N", "N", "N", "N", "N", "B", "B", "B", "B", "B", "N", "N", "N", "N", "N", "B", "B", "B", "B", "B", "N", "N", "N", "N", "N", "B", "B", "B", "B", "B", "N", "N", "N", "N", "N", "B", "B", "B", "B", "B", "N", "N", "N", "N", "N", "B", "B", "B", "B", "B", "N", "N", "N", "N", "N", "B", "B", "B", "B", "B", "N", "N", "N", "N", "N", "B", "B", "B", "B", "B", "N", "N", "N", "N", "N", "B", "B", "B", "B", "B", "N", "N", "N", "Nb", "Nb", "Nb", "Nb", "Rh", "Rh", "Rh", "Rh", "Nb", "Nb", "Nb", "Nb", "Rh", "Rh", "Rh", "Rh", "Nb", "Nb", "Nb", "Nb"], "cartesian_positions_angstrom": [[-2.022, 5.973, -11.364], [-3.255, 3.489, -11.369], [0.49, 4.673, -11.34], [-0.735, 2.16, -11.364], [-5.047, 2.692, -9.774], [-2.436, 1.442, -9.521], [-1.509, 4.178, -9.506], [1.019, 2.875, -9.302], [1.266, 4.974, -8.143], [-3.781, 2.591, -8.121], [-1.181, 2.649, -8.096], [-5.065, 2.538, -7.244], [0.143, 5.093, -7.195], [-2.732, 5.104, -7.239], [-2.532, 2.599, -7.228], [-0.016, 2.559, -7.147], [-2.536, 1.276, -6.335], [-2.553, 6.367, -6.348], [-2.563, 3.858, -6.315], [0.008, 1.266, -6.31], [-0.008, 3.85, -6.296], [-1.271, 6.37, -5.44], [-1.285, 3.856, -5.407], [-1.266, 1.275, -5.414], [-3.835, 3.824, -5.409], [1.283, 3.836, -5.406], [-3.831, 2.543, -4.522], [-1.284, 2.558, -4.517], [1.276, 2.554, -4.513], [-1.28, 5.119, -4.508], [1.285, 5.11, -4.511], [0.003, 5.11, -3.611], [-2.558, 2.552, -3.614], [-2.558, 5.112, -3.608], [0.004, -0.002, -3.612], [-0.002, 2.557, -3.614], [0.0, 6.387, -2.71], [-2.555, 3.832, -2.71], [-2.555, 6.387, -2.71], [0.0, 1.278, -2.71], [0.0, 3.832, -2.71], [1.278, 3.832, -1.807], [-1.278, 1.278, -1.807], [-1.278, 3.832, -1.807], [-1.278, 6.387, -1.807], [-3.832, 3.832, -1.807], [1.278, 5.11, -0.903], [-1.278, 2.555, -0.903], [-1.278, 5.11, -0.903], [-3.832, 2.555, -0.903], [-3.832, 5.11, -0.903], [-2.555, 5.11, 0.0], [0.0, 0.0, 0.0], [0.0, 2.555, 0.0], [0.0, 5.11, 0.0], [-2.555, 2.555, 0.0], [-2.555, 6.387, 0.903], [0.0, 1.278, 0.903], [0.0, 3.832, 0.903], [0.0, 6.387, 0.903], [-2.555, 3.832, 0.903], [-1.278, 3.832, 1.807], [-1.278, 6.387, 1.807], [-3.832, 3.832, 1.807], [1.278, 3.832, 1.807], [-1.278, 1.278, 1.807], [-1.278, 5.11, 2.71], [-3.832, 2.555, 2.71], [-3.832, 5.11, 2.71], [1.278, 5.11, 2.71], [-1.278, 2.555, 2.71], [0.0, 2.556, 3.611], [0.002, 5.111, 3.61], [-2.553, 2.556, 3.612], [-2.558, 5.111, 3.615], [-0.002, 0.002, 3.611], [0.003, 3.835, 4.513], [-2.552, 1.279, 4.513], [-0.0, 1.274, 4.512], [-2.554, 3.836, 4.517], [-2.566, 6.389, 4.516], [-1.286, 6.39, 5.405], [-3.836, 3.827, 5.416], [-1.273, 1.277, 5.409], [-1.259, 3.843, 5.412], [1.261, 3.824, 5.436], [-1.268, 2.566, 6.301], [-3.851, 2.548, 6.305], [-1.246, 5.122, 6.318], [-3.836, 5.095, 6.34], [1.256, 5.106, 6.343], [-2.561, 2.575, 7.146], [-2.508, 5.089, 7.228], [-0.0, 5.288, 7.24], [-0.021, 2.417, 7.199], [2.535, 5.067, 7.243], [-2.466, 3.739, 8.097], [-2.518, 6.337, 8.12], [-0.138, 1.287, 8.142], [-2.243, 1.544, 9.298], [-0.934, 4.066, 9.511], [-3.682, 4.979, 9.517], [-2.44, 7.597, 9.774], [-0.445, 2.066, 11.335], [-2.964, 3.286, 11.362], [-1.638, 5.808, 11.365], [0.849, 4.579, 11.367], [-3.589, 5.215, 13.338], [-1.037, 3.917, 13.35], [-4.868, 2.671, 13.335], [-2.3, 1.37, 13.337], [0.88, 4.573, 15.218], [-1.676, 5.852, 15.21], [-0.403, 2.017, 15.236], [-2.959, 3.299, 15.24], [-3.585, 5.234, 17.115], [-1.026, 3.945, 17.101], [-4.891, 2.649, 17.119], [-2.321, 1.378, 17.11]]}}, {"contact_face": "(110)", "contact_strains_percent": [4.9, 0.3], "area_angstrom2": 32.6, "formula": "B42N43Nb14Rh14", "electron_barrier_eV": 3.38, "hole_barrier_eV": 2.4, "interface_energy_J_per_m2": 3.84, "rough_electron_barriers_at_the_semiconductors_upper_and_lower_faces_from_the_field_in_its_middle_eV": [3.75, 3.02], "k_mesh": [6, 6, 1], "largest_force_eV_per_angstrom": 0.319, "relaxation_settled": true, "thickest_mixed_layer_angstrom": 0.0, "contact_atoms": 28, "contact_atoms_over_3.6_angstrom_from_the_semiconductors": 18, "structure_from_the_learned_potential": {"lattice_angstrom": [[2.555, 5.11, 0.0], [-5.11, 2.555, 0.0], [1.332, 1.297, 29.629]], "species": ["Nb", "Nb", "Rh", "Rh", "Nb", "Nb", "Rh", "Rh", "N", "N", "N", "B", "B", "B", "B", "B", "N", "N", "N", "N", "N", "B", "B", "B", "B", "B", "N", "N", "N", "N", "N", "B", "B", "B", "B", "B", "N", "N", "N", "N", "N", "B", "B", "B", "B", "B", "N", "N", "N", "N", "N", "B", "B", "B", "B", "B", "N", "N", "N", "N", "N", "B", "B", "B", "B", "B", "N", "N", "N", "N", "N", "B", "B", "B", "B", "B", "N", "N", "N", "N", "N", "B", "B", "B", "B", "B", "N", "N", "N", "N", "N", "B", "B", "Nb", "Nb", "Rh", "Rh", "Nb", "Rh", "Nb", "Rh", "Nb", "Nb", "Rh", "Rh", "Nb", "Nb", "Rh", "Rh", "Nb", "Nb", "Rh", "Rh"], "cartesian_positions_angstrom": [[-3.813, 5.017, -11.682], [-2.552, 1.308, -11.472], [-1.224, 3.832, -11.358], [-2.544, 7.607, -11.316], [0.746, 4.019, -9.544], [-3.142, 3.666, -9.467], [-1.13, 1.842, -9.25], [-1.353, 5.792, -9.199], [1.242, 2.55, -8.098], [1.304, 5.232, -8.029], [-3.877, 2.436, -8.028], [0.061, 5.161, -7.226], [-2.643, 5.139, -7.21], [-5.122, 2.559, -7.198], [-2.65, 2.519, -7.209], [0.079, 2.536, -7.182], [-0.04, 3.84, -6.357], [-2.537, 3.833, -6.352], [-2.556, 1.284, -6.302], [-2.566, 6.383, -6.285], [-0.003, 1.291, -6.285], [-1.286, 3.845, -5.424], [-1.283, 6.388, -5.395], [1.268, 3.836, -5.398], [-3.837, 3.835, -5.395], [-1.28, 1.287, -5.392], [-1.283, 5.115, -4.517], [-3.835, 2.56, -4.514], [1.273, 5.112, -4.519], [1.274, 2.557, -4.518], [-1.285, 2.566, -4.519], [-0.004, 5.109, -3.607], [-2.558, 2.556, -3.604], [-2.558, 5.11, -3.604], [-0.005, -0.0, -3.603], [-0.006, 2.558, -3.605], [0.0, 6.387, -2.71], [-2.555, 3.832, -2.71], [-2.555, 6.387, -2.71], [0.0, 1.278, -2.71], [0.0, 3.832, -2.71], [1.278, 3.832, -1.807], [-1.278, 1.278, -1.807], [-1.278, 3.832, -1.807], [-1.278, 6.387, -1.807], [-3.832, 3.832, -1.807], [1.278, 5.11, -0.903], [-1.278, 2.555, -0.903], [-1.278, 5.11, -0.903], [-3.832, 2.555, -0.903], [-3.832, 5.11, -0.903], [-2.555, 5.11, 0.0], [0.0, 0.0, 0.0], [0.0, 2.555, 0.0], [0.0, 5.11, 0.0], [-2.555, 2.555, 0.0], [-2.555, 6.387, 0.903], [0.0, 1.278, 0.903], [0.0, 3.832, 0.903], [0.0, 6.387, 0.903], [-2.555, 3.832, 0.903], [-1.278, 3.832, 1.807], [-1.278, 6.387, 1.807], [-3.832, 3.832, 1.807], [1.278, 3.832, 1.807], [-1.278, 1.278, 1.807], [-1.278, 5.11, 2.71], [-3.832, 2.555, 2.71], [-3.832, 5.11, 2.71], [1.278, 5.11, 2.71], [-1.278, 2.555, 2.71], [0.003, 2.546, 3.598], [-0.001, 5.115, 3.605], [-2.559, 2.554, 3.602], [-2.552, 5.114, 3.608], [0.003, 0.001, 3.606], [0.011, 3.83, 4.473], [-2.557, 3.823, 4.493], [-0.015, 1.257, 4.513], [-2.578, 1.294, 4.526], [-2.541, 6.403, 4.526], [-1.258, 3.828, 5.354], [-3.84, 3.819, 5.398], [1.313, 3.839, 5.405], [-1.323, 1.283, 5.425], [-1.297, 6.404, 5.505], [-3.84, 5.092, 6.229], [-1.241, 2.589, 6.27], [1.211, 5.103, 6.306], [-1.244, 5.062, 6.307], [-3.88, 2.602, 6.461], [0.024, 2.6, 6.99], [-0.014, 4.983, 7.173], [-2.542, 3.954, 7.631], [-0.259, 0.372, 8.109], [-0.519, 6.632, 8.467], [0.378, 3.309, 8.793], [-1.468, 2.541, 10.302], [-3.773, 3.78, 10.27], [-2.391, 6.191, 10.273], [0.206, 5.189, 10.541], [-1.827, 4.517, 12.354], [-0.493, 0.576, 12.327], [-3.121, 1.951, 12.366], [0.693, 3.115, 12.241], [-1.176, 2.544, 14.248], [-2.507, 6.348, 14.306], [0.108, 5.1, 14.26], [-3.768, 3.81, 14.291], [-0.55, 0.608, 16.218], [-1.828, 4.464, 16.153], [0.64, 3.149, 16.272], [-3.041, 1.924, 16.254]]}, "structure_relaxed_in_r2scan": {"lattice_angstrom": [[2.555, 5.11, 0.0], [-5.11, 2.555, 0.0], [1.261, 1.291, 29.686]], "species": ["Nb", "Nb", "Rh", "Rh", "Nb", "Nb", "Rh", "Rh", "N", "N", "N", "B", "B", "B", "B", "B", "N", "N", "N", "N", "N", "B", "B", "B", "B", "B", "N", "N", "N", "N", "N", "B", "B", "B", "B", "B", "N", "N", "N", "N", "N", "B", "B", "B", "B", "B", "N", "N", "N", "N", "N", "B", "B", "B", "B", "B", "N", "N", "N", "N", "N", "B", "B", "B", "B", "B", "N", "N", "N", "N", "N", "B", "B", "B", "B", "B", "N", "N", "N", "N", "N", "B", "B", "B", "B", "B", "N", "N", "N", "N", "N", "B", "B", "Nb", "Nb", "Rh", "Rh", "Nb", "Rh", "Nb", "Rh", "Nb", "Nb", "Rh", "Rh", "Nb", "Nb", "Rh", "Rh", "Nb", "Nb", "Rh", "Rh"], "cartesian_positions_angstrom": [[-3.804, 4.903, -11.7], [-2.554, 1.34, -11.464], [-1.16, 3.845, -11.347], [-2.46, 7.559, -11.331], [0.844, 4.028, -9.591], [-3.011, 3.685, -9.411], [-1.035, 1.814, -9.307], [-1.309, 5.789, -9.176], [1.217, 2.557, -8.105], [1.299, 5.241, -8.045], [-3.854, 2.44, -8.029], [0.036, 5.173, -7.242], [-2.617, 5.14, -7.238], [-5.116, 2.567, -7.222], [-2.654, 2.507, -7.166], [0.056, 2.541, -7.182], [-0.032, 3.845, -6.361], [-2.546, 3.838, -6.353], [-2.551, 1.28, -6.289], [-2.574, 6.383, -6.311], [-0.006, 1.293, -6.294], [-1.286, 3.84, -5.435], [-1.292, 6.394, -5.409], [1.27, 3.839, -5.416], [-3.841, 3.84, -5.402], [-1.279, 1.286, -5.394], [-1.284, 5.118, -4.515], [-3.832, 2.559, -4.505], [1.283, 5.111, -4.509], [1.269, 2.566, -4.514], [-1.284, 2.567, -4.506], [-0.0, 5.111, -3.614], [-2.558, 2.555, -3.604], [-2.562, 5.11, -3.612], [0.003, 0.001, -3.604], [-0.006, 2.555, -3.609], [0.0, 6.387, -2.71], [-2.555, 3.832, -2.71], [-2.555, 6.387, -2.71], [0.0, 1.278, -2.71], [0.0, 3.832, -2.71], [1.278, 3.832, -1.807], [-1.278, 1.278, -1.807], [-1.278, 3.832, -1.807], [-1.278, 6.387, -1.807], [-3.832, 3.832, -1.807], [1.278, 5.11, -0.903], [-1.278, 2.555, -0.903], [-1.278, 5.11, -0.903], [-3.832, 2.555, -0.903], [-3.832, 5.11, -0.903], [-2.555, 5.11, 0.0], [0.0, 0.0, 0.0], [0.0, 2.555, 0.0], [0.0, 5.11, 0.0], [-2.555, 2.555, 0.0], [-2.555, 6.387, 0.903], [0.0, 1.278, 0.903], [0.0, 3.832, 0.903], [0.0, 6.387, 0.903], [-2.555, 3.832, 0.903], [-1.278, 3.832, 1.807], [-1.278, 6.387, 1.807], [-3.832, 3.832, 1.807], [1.278, 3.832, 1.807], [-1.278, 1.278, 1.807], [-1.278, 5.11, 2.71], [-3.832, 2.555, 2.71], [-3.832, 5.11, 2.71], [1.278, 5.11, 2.71], [-1.278, 2.555, 2.71], [-0.0, 2.55, 3.612], [0.0, 5.117, 3.62], [-2.559, 2.552, 3.618], [-2.549, 5.108, 3.614], [0.0, -0.005, 3.618], [0.024, 3.832, 4.48], [-2.556, 3.827, 4.502], [-0.019, 1.257, 4.514], [-2.563, 1.294, 4.538], [-2.53, 6.39, 4.532], [-1.244, 3.82, 5.356], [-3.854, 3.813, 5.409], [1.319, 3.823, 5.413], [-1.311, 1.271, 5.444], [-1.278, 6.404, 5.518], [-3.846, 5.083, 6.251], [-1.224, 2.585, 6.294], [1.212, 5.076, 6.308], [-1.245, 5.058, 6.311], [-3.852, 2.598, 6.458], [0.032, 2.621, 7.028], [-0.006, 4.986, 7.159], [-2.544, 3.916, 7.591], [-0.276, 0.319, 8.094], [-0.458, 6.628, 8.458], [0.42, 3.307, 8.83], [-1.45, 2.472, 10.327], [-3.771, 3.738, 10.279], [-2.287, 6.16, 10.237], [0.158, 5.183, 10.55], [-1.924, 4.49, 12.424], [-0.391, 0.5, 12.266], [-3.144, 1.914, 12.418], [0.657, 3.115, 12.218], [-1.124, 2.449, 14.21], [-2.637, 6.39, 14.345], [0.061, 5.112, 14.253], [-3.76, 3.786, 14.344], [-0.572, 0.626, 16.307], [-1.75, 4.448, 16.108], [0.622, 3.121, 16.313], [-3.078, 1.919, 16.286]]}}], "notes_on_the_results": {"notes": ["the search could add or remove atoms at the chemical potentials given, as if from a reservoir, and the interface energy includes what that gained; had the two crystals been their only source, with pure elements left over, the same cells would give 4.30 J/m², or less if those elements reacted in turn"]}, "run_times": ["structure search with the learned potential PET-MAD, 2 runs (113 to 119 atoms): 616 to 1,008 s each on 16 vCPUs (AMD EPYC, Intel Xeon).", "r²SCAN relaxation in our DFT code, 2 runs (113 to 119 atoms): 141 to 218 s each on 16 vCPUs (AMD EPYC, Intel Xeon).", "r²SCAN single point in our DFT code (119 atoms): 609 s on 16 vCPUs (Intel Xeon).", "r²SCAN single point in our DFT code (113 atoms): 78 s on 16 vCPUs (AMD EPYC)."]}